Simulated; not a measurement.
{"formula": "Rb2AmO3", "space_group": "C2/m", "property": "relaxed structure and formation energy", "method": {"name": "r²SCAN", "program": "dft", "known_error": "On compounds of Pa to Cm in our tests, with or without rVV10, it missed over 50 measured formation enthalpies by 0.07 to 0.08 eV per atom and 147 volumes by 2.2% on average."}, "notes": ["DFT took every step of the relaxation. No distortion of lower symmetry was looked for, except any that an order of spins or orbitals brings, so the crystal may be unstable against one.", "In our tests the cohesive energies of Th to Cm missed by up to 1 eV per atom.", "The density takes Am's mass number as 243.", "A label such as Rb1 counts that element's sites, in the structure's order.", "The formation energy is relative to bcc Rb, distorted double hcp Am (antiferromagnetic in r²SCAN, unlike the real metal) and O₂ molecules.", "A partly filled 5f shell has several states in r²SCAN, and a calculation can end in one that is up to 0.1 eV per atom above the lowest, with another gap and another ranking of the magnetic orders. In our tests against measurement, r²SCAN bound trivalent americium too weakly, by about 0.8 eV for each Am atom, and tetravalent by 0.4. So it can make americium divalent where it really isn't.", "The moments on americium are the spins alone, without the orbital moment, which opposes the spin and is usually as large or larger. The real moments on americium, and their order, may be quite different, or they may vanish.", "Americium has no stable isotope, so this crystal is radioactive.", "r²SCAN can choose the wrong magnetic order, or give one to a crystal that really has none."], "caution": "Some of these results are doubtful; see the notes after them.", "values": {"formation_energy_eV_per_atom": -2.247, "cohesive_energy_eV_per_atom": 4.3, "band_gap_eV": 0.55, "gap_is_direct": false, "least_direct_gap_eV": 0.58, "density_g_per_cm3": 6.83, "volume_Å3_per_atom": 18.73, "magnetic_order": "ferromagnetic", "kind_of_order_is_decided_in_this_method": false, "net_moment_μB_per_formula_unit": 5.0, "dimensions_of_bonding": 3, "is_polar": false, "nearest_neighbours_Å": {"Am–O": 2.26, "Rb–O": 2.71}, "neighbours": {"Rb1": "6 O (2 at 2.71 and 4 at 3.11 Å, the nearest two 180° apart)", "Rb2": "6 O (2 at 2.76 and 4 at 2.78 Å) [RbO₆ octahedron, angles 77 to 103°]", "Rb3": "6 O (2 at 2.73, 2 at 3.04 and 2 at 3.11 Å)", "Am": "6 O (2 at 2.26, 2 at 2.28 and 2 at 2.31 Å) [AmO₆ octahedron, angles 73 to 100°]", "O1": "2 Am at 2.28 Å (107° apart) and 4 Rb (1 at 2.71, 1 at 2.76 and 2 at 3.04 Å)", "O2": "2 Am at 2.26 and 2.31 Å (106° apart) and 4 Rb (1 at 2.73, 1 at 2.78 and 2 at 3.11 Å)"}, "shortest_distances_of_other_pairs_Å": {"Rb–Rb": 3.4, "Rb–Am": 3.63, "Am–Am": 3.64}}, "structure": {"cell": {"a": 6.315, "b": 10.929, "c": 6.86, "beta": 108.29}, "sites": [["Rb", "2a", 0, 0, 0], ["Rb", "2d", 0, 0.5, 0.5], ["Rb", "4g", 0, 0.3446, 0], ["Am", "4h", 0, 0.1675, 0.5], ["O", "4i", 0.1667, 0, 0.6807], ["O", "8j", 0.243, 0.1991, 0.3137]], "relaxed_in": "r²SCAN", "before_relaxation": {"source": "a guess, made by putting other elements into another crystal's structure, with its cell estimated from like compounds, by learned potentials and a fit to DFT's volumes", "space_group": "C2/m", "cell": {"a": 6.327, "b": 10.918, "c": 6.91, "beta": 108.1}, "sites": [["Rb", "2a", 0, 0, 0], ["Rb", "2d", 0, 0.5, 0.5], ["Rb", "4g", 0, 0.3433, 0], ["Am", "4h", 0, 0.167, 0.5], ["O", "4i", 0.1642, 0, 0.6824], ["O", "8j", 0.2362, 0.2, 0.3145]]}}, "notes_on_the_results": {"notes": ["Through its 6 O, Am shares edges with 3 Am. That count leaves out Rb.", "No energy above the hull was calculated in this method.", "The magnetic order is undecided, since the lowest states are too close to rank with confidence.", "An order of the f orbitals shifts atoms by up to 0.06 Å, which is averaged out in the structure that is given. Before that averaging, half of Am has 6 O (2 at 2.23, 2 at 2.26 and 2 at 2.36 Å) and half has 6 O (2 at 2.20, 2 at 2.29 and 2 at 2.36 Å).", "The band gap is indirect, from a point near k = (0.42, 0, −0.18) to Γ. Both edges of the gap belong to the majority spin. The least direct gap within one spin lies at a point near k = (0.43, 0, −0.18). r²SCAN puts the filled 5f levels of americium too high and the empty ones too low, so the real gap may be much wider than r²SCAN's, as it was by 1.5 to 2 eV in our tests of three dioxides. Here k is in the reciprocal axes of the conventional cell.", "The f electrons can settle in several states here, and a plain start needn't reach the lowest. So after a first relaxation and search of the magnetic orders, the DFT code searched for it, on coarse settings and with no symmetry imposed. The r²SCAN structure and order were then found again, starting from that search's orbitals, which may have less symmetry than the structure that is given. A lower state may still exist, as in a larger cell. Each search of the orbitals was also tried with a negligible U, of 10⁻⁶ eV, which can change where it ends. The crystal isn't compared with competing phases, since their orbitals weren't searched in that way. The ground state wasn't run with spin–orbit coupling, since such a run can't be started from chosen orbitals here."]}, "run_times": {"relaxation_and_ground_state": ["r²SCAN single point, 24 runs (spin-polarised): from 33 s (12 atoms, 45 k-points) to 17 min (48 atoms, 16 k-points, light settings) on 4 vCPUs, summing to 84 min.", "r²SCAN single point, 18 runs (spin-polarised): from 15 s (12 atoms, 128 k-points, light settings) to 7.7 min (48 atoms, 128 k-points) on 16 vCPUs, summing to 19 min.", "r²SCAN single point (12 atoms, 100 k-points, spin-polarised): 4.0 min on 8 vCPUs (Intel Xeon).", "r²SCAN relaxation, 4 runs (spin-polarised): from 2.2 min (24 atoms, 50 k-points, 10 steps) to 14 min (48 atoms, 24 k-points, 13 steps) on 16 vCPUs, summing to 22 min.", "r²SCAN relaxation, 3 runs (12 atoms, spin-polarised): from 3.3 min (180 k-points, 2 steps) to 12 min (100 k-points, 11 steps) on 4 vCPUs (Intel Xeon), summing to 24 min.", "r²SCAN search for the lowest filling of the orbitals, 2 runs (12 atoms, 18 k-points, spin-polarised, light settings): 33 to 46 s each on 8 vCPUs (Intel Xeon).", "r²SCAN search for the lowest filling of the orbitals, 4 runs (spin-polarised, light settings): from 20 s (12 atoms, 18 k-points) to 2.9 min (24 atoms, 9 k-points) on 4 vCPUs (Intel Xeon), summing to 4.6 min.", "r²SCAN single point with band energies, 2 runs (12 atoms, 192 k-points, spin-polarised): 2.5 min (bands at 16 k-points) and 12 min (bands at 198 k-points) on 4 vCPUs (Intel Xeon).", "Together these used 20 vCPU-hours."]}}